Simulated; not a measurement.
{"formula": "CuZrTiSe4", "space_group": "Imma", "property": "relaxed structure and formation energy", "method": {"name": "r²SCAN", "program": "dft", "known_error": "On compounds other than oxides and halides in our tests, it missed measured formation enthalpies by 0.06 eV per atom and volumes by 1.6% on average. Its competing phases and elements may have used any of our builds. Put on one zero, their energies agreed within 0.13 meV per atom in nine of ten, but about one magnetic run in fifty ended in another state."}, "notes": ["A learned potential took the relaxation's first steps, and DFT finished it. No distortion of lower symmetry was looked for, except any that an order of spins or orbitals brings, so the crystal may be unstable against one.", "The hull is built from a list of measured and predicted phases of these elements, in the same method. Most of those were relaxed by a learned potential and then loosely by DFT, which in a few left the potential's cell as it was.", "In our tests the cohesive energies of 22 transition metals missed by 0.4 eV per atom on average, and a compound carries its elements' errors in proportion.", "The states at the Fermi level are averaged over about 0.1 eV.", "A label such as Se1 counts that element's sites, in the structure's order.", "Our list of phases has no other structure of this formula, so none was compared.", "Without a U, r²SCAN can turn an insulating sulfide or selenide with moments into a metal, as r²SCAN did GaV₄S₈ in our tests, though most such metals had no gap in HSE06 either.", "r²SCAN can give a metal moments that are too large, or that the real one lacks, and can choose the wrong order."], "structure": {"cell": {"a": 7.563, "b": 7.647, "c": 10.735}, "sites": [["Cu", "4e", 0, 0.25, 0.6301], ["Zr", "4a", 0, 0, 0], ["Ti", "4c", 0.25, 0.25, 0.25], ["Se", "8h", 0, 0.0125, 0.2507], ["Se", "8i", 0.25, 0.25, 0.4941]], "relaxed_in": "r²SCAN", "before_relaxation": {"source": "a calculated one from the Alexandria database", "space_group": "Imma", "cell": {"a": 7.594, "b": 7.667, "c": 10.773}, "sites": [["Cu", "4e", 0, 0.25, 0.6296], ["Zr", "4a", 0, 0, 0], ["Ti", "4c", 0.25, 0.25, 0.25], ["Se", "8h", 0, 0.0138, 0.2516], ["Se", "8i", 0.2489, 0.25, 0.4927]]}}, "values": {"formation_energy_eV_per_atom": -1.202, "energy_above_hull_meV_per_atom": 30, "cohesive_energy_eV_per_atom": 4.69, "band_gap_eV": 0.0, "states_at_fermi_level_per_eV_per_atom": 0.4, "unenhanced_sommerfeld_coefficient_mJ_per_K2_per_mol_of_atoms": 0.95, "density_g_per_cm3": 5.55, "volume_Å3_per_atom": 22.17, "magnetic_order": "ferromagnetic", "kind_of_order_is_decided_in_this_method": true, "net_moment_μB_per_formula_unit": 0.95, "dimensions_of_bonding": 3, "is_polar": false, "nearest_neighbours_Å": {"Cu–Se": 2.38, "Ti–Se": 2.62, "Zr–Se": 2.69}, "neighbours": {"Cu": "4 Se (2 at 2.38 and 2 at 2.39 Å) [CuSe₄ tetrahedron, angles 105 to 115°]", "Zr": "6 Se at 2.69 Å [ZrSe₆ octahedron]", "Ti": "6 Se at 2.62 Å [TiSe₆ octahedron]", "Se1": "1 Cu at 2.38 Å, 2 Ti at 2.62 Å and 1 Zr at 2.69 Å", "Se2": "1 Cu at 2.39 Å, 1 Ti at 2.62 Å and 2 Zr at 2.69 Å"}, "shortest_distances_of_other_pairs_Å": {"Ti–Ti": 3.78, "Zr–Ti": 3.8, "Zr–Zr": 3.82}, "lowest_mixture_of_other_formulas": [{"formula": "TiSe2", "space_group": "P-3m1", "share_of_atoms": 0.429, "formation_energy_eV_per_atom": -1.297, "structure_is_from": "the Materials Project"}, {"formula": "ZrSe2", "space_group": "P-3m1", "share_of_atoms": 0.429, "formation_energy_eV_per_atom": -1.577, "structure_is_from": "the Materials Project"}, {"formula": "Cu", "share_of_atoms": 0.143}], "energy_above_that_mixture_meV_per_atom": 30}, "notes_on_the_results": {"notes": ["Through its 4 Se, Cu shares corners with 6 Zr and 6 Ti. Through its 6 Se, Zr shares edges with 2 Zr and 4 Ti, and corners with 6 Cu. Through its 6 Se, Ti shares edges with 4 Zr and 2 Ti, and corners with 6 Cu.", "The formation energy is relative to fcc Cu, ω-Zr (lower in r²SCAN than its usual form), ω-Ti (lower in r²SCAN than its usual form) and trigonal Se."]}, "run_times": {"relaxation_and_ground_state": ["The learned potential PET-MAD, first guess at the structure, which DFT may not use (14 atoms): 11 s on 4 vCPUs (AMD EPYC).", "r²SCAN single point, 2 runs (14 atoms): 19 s (3×3×3 k-mesh, spin-polarised) and 21 s (144 k-points, light settings) on 4 vCPUs (AMD EPYC).", "r²SCAN single point, 14 runs (spin-polarised): from 14 s (14 atoms, 144 k-points, light settings) to 3.8 min (56 atoms, 48 k-points, light settings) on 16 vCPUs (AMD EPYC), summing to 11 min.", "r²SCAN relaxation (14 atoms, 5×5×5 k-mesh, spin-polarised, 5 steps): 25 s on 16 vCPUs (AMD EPYC).", "r²SCAN single point with band energies (14 atoms, 320 k-points, bands at 153 k-points, spin-polarised): 63 s on 16 vCPUs (AMD EPYC).", "Together these used 3.3 vCPU-hours."]}}